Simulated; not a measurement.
{"material": "amorphous SiO₂/largely crystalline HfO₂ with an oxide layer of 75% In and 25% Ca", "family": "dipole layers between amorphous silica and largely crystalline hafnia", "design": {"dopant": "Ca", "codopant": "In", "share": 75}, "added_cations_1e14_per_cm2": {"Ca": 1.81, "In": 5.44}, "method": "Learned potentials made this structure. NEP89 quenched the two films, and PET-MAD relaxed them, and then, with every mass set to 25 u, melted the middle of the stack at 5000 K, held it at 3200 K for 4.5 ps, cooled it to 1400 K in 9 ps and then to 100 K, and relaxed it. r²SCAN at 500 eV (PAW, Γ point, dipole correction) then relaxed it for up to 12 steps, towards 0.12 eV/Å. Atoms tagged 0 stayed where the potentials put them, and those tagged 2 moved as one body. The undoped stacks' and crystalline oxides' values were calculated beforehand in the DFT code, with the same PAW files. A threshold shift is the vacuum step of a blank, which is the same stack with a layer of HfO₂, less this stack's.", "check_against_measurements": "This method missed its check: for six elements, differences between mean shifts were 0.32 V off, where 0.25 was allowed and predicting no change gives 0.44. That supports a large change's direction, and not its size. The other quantities are unchecked. No measured shift was compared for Ca. No measured shift was compared for In.", "limits": "There is no silicon channel, gate metal or fixed charge, and the layer was put at the interface by hand. The potentials have no explicit long-range electrostatics. PET-MAD's energies favour large dipoles more than r²SCAN's do, so it probably exaggerates differences between layers. The slab's free faces can set its gap. The melt's height is fixed by an assumed volume for each oxide, which the added thickness mostly repeats.", "note": "This is one small glass. Its step scatters from glass to glass by 0.6 to 1.2 V, depending on the layer, so only the mean of many is a prediction. A state's shares are as the DFT code divides it among the atoms, and another division would give other shares.", "zero_of_the_shifts": "The blank only adds HfO₂ to HfO₂, which should shift nothing, yet its vacuum step lies 0.26 ± 0.05 V from that of the stack with no layer, for an unknown cause. So the zero of these shifts is unsure by about that much, and those from the blank were mostly more negative than the measured ones.", "threshold_shift_of_all_cells_V": {"mean": -0.485, "standard_error": 0.079, "cells": 127, "mean_from_the_stack_with_no_layer": -0.219}, "r2SCAN": {"vacuum_step_hafnia_less_silica_eV": -1.931, "slab_gap_eV": 2.61, "highest_filled_state_shares": {"O": 0.96, "Si": 0.04, "Hf": 0.0, "Ca": 0.0, "In": 0.0}, "lowest_empty_state_shares": {"O": 0.52, "Si": 0.02, "Hf": 0.04, "Ca": 0.01, "In": 0.41}, "threshold_shift_V": 0.542, "largest_force_left_eV_per_angstrom": 0.093, "dopants": {"Ca": {"effective_coordination_number": 4.2, "oxygen_bond_angstrom": 2.284, "share_of_its_oxygens_on_Si": 0.75, "share_of_its_oxygens_on_Hf": 0.12}, "In": {"effective_coordination_number": 4.75, "oxygen_bond_angstrom": 2.137, "share_of_its_oxygens_on_Si": 0.58, "share_of_its_oxygens_on_Hf": 0.5}}, "Si_O_Si_bridges": 41, "oxygens_on_one_Si": 15, "O_O_bonds": 0}, "structure_from_the_learned_potentials": {"cell_angstrom": [10.5, 10.5, 29.0], "elements": "O O O Si O O Si Si O O O O O O Si O O Si Si O O O Si O O Si Si Si Si O O O Si Si O O O O O O O O O Si O Si O O O O O O Si Si Si O Si O Si O Si O O Si O Si Si O O O O O O O Hf O O O Hf O O O Hf O O O O Hf Hf Hf O Hf Hf Hf O Hf Hf O Hf O Hf Hf O O O Hf Hf O O O O O Hf O O O Hf O O O Hf Hf O Hf O Hf Hf O O O O O O O O O Hf O O O O O O O O Ca O O In In O O Ca O In O In O In O O O In", "tags": "0010101110110011100001100000111101010111100011001100110001111111000011002121222112111212221121211121112122122111121222122221211111122211222212121111111111111111111", "positions_angstrom": [[1.993, 1.491, 9.082], [4.124, 2.274, 7.685], [2.334, 7.294, 11.851], [9.264, 4.665, 6.161], [8.833, 9.205, 10.556], [5.684, 2.677, 5.654], [4.604, 9.808, 9.757], [3.836, 3.841, 11.431], [8.164, 1.106, 10.454], [8.797, 4.752, 7.716], [7.136, 8.998, 12.459], [0.979, 5.846, 10.098], [2.145, 7.383, 8.145], [10.11, 0.345, 8.838], [6.608, 5.111, 11.001], [9.414, 7.808, 12.862], [3.606, 3.464, 9.894], [0.971, 0.713, 8.075], [4.201, 2.12, 6.08], [4.209, 0.537, 5.718], [8.827, 8.846, 6.171], [4.103, 2.469, 12.291], [8.676, 10.436, 9.482], [0.707, 1.694, 6.792], [6.186, 9.282, 6.15], [2.077, 8.446, 6.913], [9.853, 7.606, 6.481], [4.667, 9.713, 6.538], [5.297, 1.362, 12.059], [4.989, 7.893, 12.914], [7.749, 4.302, 11.803], [6.694, 4.708, 9.416], [0.854, 7.152, 9.11], [8.248, 2.603, 11.257], [7.365, 2.613, 7.785], [5.123, 4.785, 11.548], [4.688, 10.034, 8.127], [3.157, 9.363, 10.263], [9.862, 8.61, 15.937], [0.809, 8.412, 10.133], [1.538, 9.823, 12.334], [10.065, 7.369, 8.107], [2.804, 2.816, 5.507], [7.881, 3.848, 8.702], [5.022, 0.632, 10.642], [8.777, 9.099, 12.19], [1.689, 9.894, 7.517], [1.978, 3.761, 7.784], [0.462, 5.696, 12.858], [6.846, 6.668, 11.3], [3.549, 8.567, 6.237], [7.71, 10.076, 8.174], [1.967, 8.788, 11.22], [1.532, 5.884, 11.673], [2.926, 2.761, 8.652], [8.186, 3.61, 5.488], [1.425, 3.113, 6.398], [5.614, 8.638, 10.264], [6.225, 3.134, 16.017], [9.181, 10.41, 13.065], [6.043, 8.008, 11.692], [9.282, 2.472, 12.565], [6.733, 2.152, 12.026], [9.027, 10.008, 16.053], [9.304, 6.249, 5.744], [7.235, 2.443, 6.162], [7.643, 9.903, 6.563], [7.726, 0.898, 5.872], [8.845, 3.324, 9.88], [2.533, 4.609, 11.948], [0.268, 4.088, 5.828], [0.856, 7.983, 5.929], [8.191, 4.87, 23.46], [9.305, 8.41, 19.78], [1.647, 3.117, 23.084], [2.025, 8.119, 15.008], [8.188, 1.37, 23.455], [0.175, 10.118, 21.698], [9.562, 8.367, 21.985], [2.352, 1.19, 15.055], [1.181, 10.066, 17.661], [0.173, 3.119, 21.696], [5.347, 8.334, 18.165], [1.491, 4.866, 19.196], [9.494, 3.29, 17.813], [2.898, 10.125, 21.5], [4.037, 8.402, 19.748], [1.647, 10.118, 23.086], [1.648, 6.616, 23.079], [6.898, 6.618, 23.087], [9.206, 4.847, 19.958], [2.552, 3.148, 19.391], [4.313, 8.37, 21.982], [2.542, 10.143, 19.391], [2.942, 8.37, 23.452], [7.799, 10.124, 19.426], [7.998, 6.537, 19.382], [6.794, 8.35, 19.643], [6.894, 3.117, 23.084], [9.007, 10.034, 17.746], [8.115, 3.195, 19.353], [0.374, 4.942, 17.226], [0.498, 1.369, 23.512], [6.692, 3.06, 17.635], [2.942, 4.867, 23.45], [9.561, 1.368, 21.984], [0.013, 1.456, 17.902], [5.75, 8.372, 23.512], [5.423, 3.117, 21.694], [6.33, 10.11, 17.905], [9.316, 1.356, 19.669], [1.424, 2.885, 17.432], [5.282, 1.347, 18.222], [2.9, 6.62, 21.496], [6.508, 6.655, 17.85], [5.426, 6.62, 21.697], [4.309, 1.367, 21.984], [0.5, 4.871, 23.51], [10.146, 5.497, 15.486], [8.149, 10.118, 21.501], [6.896, 10.118, 23.084], [9.559, 4.868, 21.985], [8.192, 8.368, 23.458], [5.33, 4.936, 18.163], [0.5, 8.365, 23.51], [2.581, 6.594, 19.365], [10.497, 8.265, 18.079], [4.029, 3.143, 18.017], [5.552, 0.521, 13.441], [7.397, 2.984, 14.932], [4.013, 1.305, 19.848], [8.148, 6.618, 21.502], [0.176, 6.617, 21.69], [5.749, 4.868, 23.509], [6.78, 1.445, 19.599], [6.769, 4.792, 19.539], [4.312, 4.868, 21.98], [5.747, 1.367, 23.51], [2.894, 3.114, 21.497], [2.94, 1.37, 23.46], [1.426, 6.837, 17.515], [8.145, 3.122, 21.5], [1.48, 8.347, 19.571], [5.428, 10.119, 21.691], [4.625, 8.455, 15.983], [9.125, 4.55, 13.591], [5.14, 1.881, 16.059], [3.792, 10.295, 17.778], [2.668, 9.889, 15.961], [5.794, 9.14, 14.359], [1.455, 1.393, 19.487], [7.568, 10.081, 15.302], [0.67, 0.989, 13.303], [5.371, 4.525, 16.066], [3.115, 2.872, 15.99], [9.459, 6.481, 17.981], [7.749, 1.25, 13.815], [4.001, 6.571, 17.854], [3.177, 6.673, 15.887], [9.857, 0.899, 15.849], [4.006, 4.929, 19.838], [2.343, 4.802, 15.954], [0.188, 7.273, 14.351]]}, "structure_after_r2SCAN": {"cell_angstrom": [10.5, 10.5, 29.0], "elements": "O O O Si O O Si Si O O O O O O Si O O Si Si O O O Si O O Si Si Si Si O O O Si Si O O O O O O O O O Si O Si O O O O O O Si Si Si O Si O Si O Si O O Si O Si Si O O O O O O O Hf O O O Hf O O O Hf O O O O Hf Hf Hf O Hf Hf Hf O Hf Hf O Hf O Hf Hf O O O Hf Hf O O O O O Hf O O O Hf O O O Hf Hf O Hf O Hf Hf O O O O O O O O O Hf O O O O O O O O Ca O O In In O O Ca O In O In O In O O O In", "tags": "0010101110110011100001100000111101010111100011001100110001111111000011002121222112111212221121211121112122122111121222122221211111122211222212121111111111111111111", "positions_angstrom": [[1.993, 1.491, 9.082], [4.124, 2.274, 7.685], [2.348, 7.249, 11.801], [9.264, 4.665, 6.161], [8.797, 9.195, 10.481], [5.684, 2.677, 5.654], [4.527, 9.806, 9.727], [3.794, 3.879, 11.398], [8.135, 1.125, 10.392], [8.797, 4.752, 7.716], [6.987, 9.033, 12.276], [1.0, 5.81, 10.028], [2.145, 7.383, 8.145], [10.11, 0.345, 8.838], [6.522, 5.117, 10.897], [9.161, 7.761, 12.792], [3.587, 3.515, 9.865], [0.971, 0.713, 8.075], [4.201, 2.12, 6.08], [4.209, 0.537, 5.718], [8.827, 8.846, 6.171], [4.066, 2.511, 12.229], [8.665, 10.447, 9.447], [0.707, 1.694, 6.792], [6.186, 9.282, 6.15], [2.077, 8.446, 6.913], [9.853, 7.606, 6.481], [4.667, 9.713, 6.538], [5.213, 1.36, 11.983], [4.96, 7.726, 12.813], [7.601, 4.26, 11.71], [6.628, 4.669, 9.339], [0.854, 7.152, 9.11], [8.172, 2.606, 11.197], [7.365, 2.613, 7.785], [5.041, 4.878, 11.492], [4.688, 10.034, 8.127], [3.077, 9.42, 10.29], [9.766, 8.775, 15.613], [0.77, 8.38, 10.159], [1.456, 9.713, 12.401], [10.065, 7.369, 8.107], [2.804, 2.816, 5.507], [7.881, 3.848, 8.702], [4.967, 0.645, 10.557], [8.641, 9.093, 12.096], [1.689, 9.894, 7.517], [1.978, 3.761, 7.784], [0.364, 5.735, 12.701], [6.85, 6.662, 11.144], [3.549, 8.567, 6.237], [7.71, 10.076, 8.174], [1.934, 8.755, 11.233], [1.507, 5.861, 11.598], [2.926, 2.761, 8.652], [8.186, 3.61, 5.488], [1.425, 3.113, 6.398], [5.47, 8.567, 10.172], [5.913, 3.415, 15.612], [9.065, 10.408, 12.942], [5.964, 7.934, 11.565], [9.198, 2.523, 12.503], [6.673, 2.095, 11.964], [8.866, 10.116, 15.712], [9.304, 6.249, 5.744], [7.235, 2.443, 6.162], [7.643, 9.903, 6.563], [7.726, 0.898, 5.872], [8.849, 3.349, 9.876], [2.476, 4.588, 11.957], [0.268, 4.088, 5.828], [0.856, 7.983, 5.929], [7.863, 5.045, 23.042], [8.987, 8.587, 19.403], [1.319, 3.292, 22.666], [1.954, 8.097, 14.811], [7.861, 1.546, 23.038], [-0.152, 10.293, 21.281], [9.234, 8.542, 21.567], [2.046, 1.309, 14.723], [0.912, 10.24, 17.278], [-0.154, 3.294, 21.279], [5.052, 8.496, 17.764], [1.201, 5.008, 18.871], [9.166, 3.423, 17.424], [2.57, 10.3, 21.083], [3.724, 8.586, 19.337], [1.32, 10.293, 22.668], [1.32, 6.792, 22.662], [6.57, 6.793, 22.67], [8.911, 5.016, 19.526], [2.259, 3.309, 18.986], [3.986, 8.545, 21.564], [2.262, 10.309, 18.965], [2.614, 8.545, 23.034], [7.492, 10.305, 19.01], [7.673, 6.72, 18.982], [6.49, 8.536, 19.24], [6.566, 3.292, 22.667], [8.776, 10.195, 17.384], [7.787, 3.379, 18.943], [0.072, 5.114, 16.946], [0.171, 1.544, 23.094], [6.344, 3.337, 17.237], [2.614, 5.042, 23.033], [9.234, 1.543, 21.567], [-0.284, 1.636, 17.543], [5.423, 8.547, 23.095], [5.096, 3.292, 21.276], [6.045, 10.286, 17.496], [9.003, 1.526, 19.281], [1.112, 3.085, 17.038], [4.98, 1.521, 17.765], [2.572, 6.795, 21.078], [6.205, 6.797, 17.488], [5.098, 6.795, 21.28], [3.981, 1.542, 21.567], [0.173, 5.046, 23.092], [9.89, 5.642, 15.22], [7.822, 10.293, 21.083], [6.569, 10.293, 22.667], [9.232, 5.044, 21.567], [7.864, 8.543, 23.04], [5.026, 5.105, 17.821], [0.173, 8.54, 23.093], [2.279, 6.77, 18.95], [10.222, 8.415, 17.75], [3.716, 3.324, 17.597], [5.336, 0.506, 13.338], [7.164, 3.212, 14.638], [3.719, 1.463, 19.404], [7.82, 6.793, 21.084], [-0.152, 6.792, 21.273], [5.422, 5.043, 23.091], [6.47, 1.643, 19.137], [6.45, 4.964, 19.199], [3.985, 5.043, 21.562], [5.42, 1.542, 23.093], [2.567, 3.289, 21.08], [2.612, 1.545, 23.042], [1.069, 6.952, 17.253], [7.818, 3.297, 21.083], [1.188, 8.545, 19.214], [5.1, 10.294, 21.274], [4.569, 8.44, 15.661], [8.96, 4.698, 13.407], [4.838, 2.161, 15.635], [3.52, 10.424, 17.316], [2.334, 9.974, 15.563], [5.724, 9.156, 14.123], [1.154, 1.564, 19.085], [7.388, 10.133, 15.047], [0.517, 1.071, 12.992], [5.084, 4.835, 15.631], [2.777, 3.041, 15.57], [9.102, 6.686, 17.589], [7.715, 1.375, 13.755], [3.693, 6.728, 17.458], [3.37, 6.64, 15.3], [9.552, 1.079, 15.459], [3.703, 5.088, 19.442], [2.138, 4.994, 15.528], [0.13, 7.345, 14.131]]}, "run_times": ["melt and quench of 2 cells with the learned potential PET-MAD, 64 runs (163 atoms): 2,152 to 5,158 s each on 4 vCPUs (AMD EPYC, Intel Xeon).", "r²SCAN relaxation, 127 runs (163 atoms): 127 to 1,056 s each on 16 vCPUs (AMD EPYC, Intel Xeon).", "HSE06 single point, 4 runs (163 atoms): 449 to 488 s each on 16 vCPUs (AMD EPYC)."]}